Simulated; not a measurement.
{"series": "Reduction of M(IV) with only water's ligands, at a net charge of +2, to M(III), with no proton", "what_changes": "the element M", "about": "These values are gathered from the members' own records, and the series may have further members that aren't given here. A pair of members is compared in the methods that have both. The methods disagree on it if two put it in opposite orders, each by more than any stated margin, and it's otherwise too close to tell if one is within that margin. Signs are counted likewise. A percentage is null where the mean size is within the margin. Agreement between methods doesn't show that they're right.", "quantities": [{"quantity": "standard potential against the hydrogen electrode, in V, with 12 outer waters", "methods_and_checks": ["Single points in def2-TZVPD and SMD water, with any CCSD(T) in a local approximation (DLPNO) and near its basis limit, on B3LYP-D4's structures and vibrations of the lowest forms that a learned potential proposed, at 25 °C. Any CCSD(T) has ωB97M-V's outer waters. All methods share their arrangements, which scatter by about 6 kJ/mol a solute, so small differences between members may be chance. Against 76 potentials that were measured, or follow from measured constants, ωB97M-V's values with 12 outer waters were 0.20 V off on average (34% of their mean size), with a mean error of +0.12. The other methods' average misses were: PBE0-D3(BJ) 0.19, r²SCAN-D4 0.31, CCSD(T) 0.08 (on 12). Between like-charged cases that differ only in the ion or the ligand, the 104 changes were off by 35% of their measured mean size, and 96% of the 83 of 0.2 V or more had the right sign. Within one oxidation state, the 46 changes were off by 14% of their measured mean size, and 100% of the 35 of 0.2 V or more had the right sign. The check of ωB97M-V, whose marks were 0.3 V, 50% and 85%, was passed."], "members": [{"member": "Ti", "note": "[TiO(H₂O)₅]²⁺ + e⁻ ⇌ [Ti(OH)₂(H₂O)₄]⁺.", "ωB97M-V": 0.09, "PBE0-D3(BJ)": -0.02, "r²SCAN-D4": -0.42}, {"member": "V", "note": "[VO(H₂O)₅]²⁺ + e⁻ ⇌ [V(OH)₂(H₂O)₄]⁺. Its record lists a doubt.", "ωB97M-V": 0.44, "PBE0-D3(BJ)": 0.43, "r²SCAN-D4": 0.05}, {"member": "Mo", "note": "[MoO(H₂O)₅]²⁺ + e⁻ ⇌ [Mo(OH)₂(H₂O)₄]⁺. Its record lists a doubt.", "ωB97M-V": -0.09, "PBE0-D3(BJ)": 0.2, "r²SCAN-D4": 0.11}, {"member": "Ru", "note": "[RuO(H₂O)₅]²⁺ + e⁻ ⇌ [Ru(OH)₂(H₂O)₄]⁺.", "ωB97M-V": 1.09, "PBE0-D3(BJ)": 0.93, "r²SCAN-D4": 0.62}, {"member": "Ce", "note": "[CeO(H₂O)₆]²⁺ + e⁻ ⇌ [Ce(OH)₂(H₂O)₅]⁺.", "ωB97M-V": 1.08, "PBE0-D3(BJ)": 1.2, "r²SCAN-D4": 0.5}, {"member": "Ir", "note": "[Ir(OH)₂(H₂O)₄]²⁺ + e⁻ ⇌ [Ir(OH)₂(H₂O)₄]⁺.", "ωB97M-V": 1.07, "PBE0-D3(BJ)": 0.92, "r²SCAN-D4": 0.58}], "agreement": {"margin": 0.05, "all methods": {"on_each_member's_sign": {"agree": 3, "disagree": 2, "too_close_to_tell": 1}, "on_each_pair's_order": {"agree": 10, "disagree": 4, "too_close_to_tell": 1}}, "PBE0-D3(BJ) against ωB97M-V": {"on_each_member's_sign": {"agree": 4, "disagree": 1, "too_close_to_tell": 1}, "on_each_pair's_order": {"agree": 11, "disagree": 1, "too_close_to_tell": 3}, "mean_difference": -0.00333, "mean_absolute_difference_as_percent_of_the_mean_size": 21.8, "mean_absolute_difference_in_changes_between_members_as_percent_of_their_mean_size": 33.3}, "r²SCAN-D4 against ωB97M-V": {"on_each_member's_sign": {"agree": 3, "disagree": 2, "too_close_to_tell": 1}, "on_each_pair's_order": {"agree": 10, "disagree": 2, "too_close_to_tell": 3}, "mean_difference": -0.373, "mean_absolute_difference_as_percent_of_the_mean_size": 68.4, "mean_absolute_difference_in_changes_between_members_as_percent_of_their_mean_size": 45.1}}}, {"quantity": "standard potential against the hydrogen electrode, in V, with no outer waters", "methods_and_checks": ["Single points in def2-TZVPD and SMD water, with any CCSD(T) in a local approximation (DLPNO) and near its basis limit, on B3LYP-D4's structures and vibrations of the lowest forms that a learned potential proposed, at 25 °C. Each species' form was chosen by ωB97M-V, allowing for outer waters, and so needn't be its lowest without them, or in another method. Against 76 potentials that were measured, or follow from measured constants, ωB97M-V's values with no outer waters were 0.47 V off on average (83% of their mean size), with a mean error of +0.43. The other methods' average misses were: PBE0-D3(BJ) 0.36, r²SCAN-D4 0.27, LC-ωPBE-D3(BJ) 0.44, CCSD(T) 0.29 (on 12). Between like-charged cases that differ only in the ion or the ligand, the 104 changes were off by 29% of their measured mean size, and 99% of the 83 of 0.2 V or more had the right sign. Within one oxidation state, the 46 changes were off by 18% of their measured mean size, and 100% of the 35 of 0.2 V or more had the right sign. The check of ωB97M-V, whose marks were 0.3 V, 50% and 85%, was missed."], "members": [{"member": "Ti", "note": "[TiO(H₂O)₅]²⁺ + e⁻ ⇌ [Ti(OH)₂(H₂O)₄]⁺.", "ωB97M-V": 0.24, "PBE0-D3(BJ)": 0.0, "r²SCAN-D4": -0.34, "LC-ωPBE-D3(BJ)": 0.1}, {"member": "V", "note": "[VO(H₂O)₅]²⁺ + e⁻ ⇌ [V(OH)₂(H₂O)₄]⁺. Its record lists a doubt.", "ωB97M-V": 0.68, "PBE0-D3(BJ)": 0.47, "r²SCAN-D4": 0.15, "LC-ωPBE-D3(BJ)": 0.49}, {"member": "Mo", "note": "[MoO(H₂O)₅]²⁺ + e⁻ ⇌ [Mo(OH)₂(H₂O)₄]⁺. Its record lists a doubt.", "ωB97M-V": -0.1, "PBE0-D3(BJ)": -0.12, "r²SCAN-D4": -0.15, "LC-ωPBE-D3(BJ)": -0.02}, {"member": "Ru", "note": "[RuO(H₂O)₅]²⁺ + e⁻ ⇌ [Ru(OH)₂(H₂O)₄]⁺.", "ωB97M-V": 1.35, "PBE0-D3(BJ)": 0.99, "r²SCAN-D4": 0.73, "LC-ωPBE-D3(BJ)": 1.14}, {"member": "Ce", "note": "[CeO(H₂O)₆]²⁺ + e⁻ ⇌ [Ce(OH)₂(H₂O)₅]⁺.", "ωB97M-V": 0.91, "PBE0-D3(BJ)": 0.78, "r²SCAN-D4": 0.12, "LC-ωPBE-D3(BJ)": 0.92}, {"member": "Ir", "note": "[Ir(OH)₂(H₂O)₄]²⁺ + e⁻ ⇌ [Ir(OH)₂(H₂O)₄]⁺.", "ωB97M-V": 1.32, "PBE0-D3(BJ)": 0.91, "r²SCAN-D4": 0.62, "LC-ωPBE-D3(BJ)": 1.03}], "agreement": {"margin": 0.05, "all methods": {"on_each_member's_sign": {"agree": 4, "disagree": 1, "too_close_to_tell": 1}, "on_each_pair's_order": {"agree": 12, "disagree": 1, "too_close_to_tell": 2}}, "PBE0-D3(BJ) against ωB97M-V": {"on_each_member's_sign": {"agree": 5, "disagree": 0, "too_close_to_tell": 1}, "on_each_pair's_order": {"agree": 14, "disagree": 0, "too_close_to_tell": 1}, "mean_difference": -0.228, "mean_absolute_difference_as_percent_of_the_mean_size": 29.8, "mean_absolute_difference_in_changes_between_members_as_percent_of_their_mean_size": 24.9}, "r²SCAN-D4 against ωB97M-V": {"on_each_member's_sign": {"agree": 5, "disagree": 1}, "on_each_pair's_order": {"agree": 12, "disagree": 1, "too_close_to_tell": 2}, "mean_difference": -0.545, "mean_absolute_difference_as_percent_of_the_mean_size": 71.1, "mean_absolute_difference_in_changes_between_members_as_percent_of_their_mean_size": 39.6}, "LC-ωPBE-D3(BJ) against ωB97M-V": {"on_each_member's_sign": {"agree": 5, "disagree": 0, "too_close_to_tell": 1}, "on_each_pair's_order": {"agree": 14, "disagree": 0, "too_close_to_tell": 1}, "mean_difference": -0.123, "mean_absolute_difference_as_percent_of_the_mean_size": 20.0, "mean_absolute_difference_in_changes_between_members_as_percent_of_their_mean_size": 23.9}}}]}